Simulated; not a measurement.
{"formula": "GeSiF6", "space_group": "Fmmm", "property": "one free layer's structure and bands, and the energy to peel it off the crystal", "method": {"name": "r²SCAN+rVV10, with HSE06 for the gap that is marked so", "program": "dft", "known_error": "In our tests its exfoliation energies lay within the wide scatter of measurements for three crystals and 35% under the one measurement for a fourth, the gaps of 11 monolayers were on average a fifth narrower than tunnelling spectra give on a substrate (which itself narrows them), and the ionisation energies of three dichalcogenides were within 0.15 eV of the usual values on a substrate, so that with the narrow gaps their affinities came out 0.4 to 0.6 eV too large, while wide-gap BN's ionisation energy was 1.5 eV too small. Those tests were all without HSE06."}, "notes": ["Here k is in the reciprocal vectors of the layer's cell.", "The layer's values leave out spin–orbit coupling.", "The shortest contact between the crystal's layers is F–F.", "The layer was relaxed with about 14 Å of vacuum between its images, keeping its symmetry, and wasn't tested for distortions or unstable vibrations. Its cell is converged to about 0.3% by its stress, with any steps made between relaxations in fixed cells.", "The space group and the ground state are the bulk crystal's, as are the sizes of the errors in the later notes, though their warnings about the method hold for the layer too.", "The remaining notes are on the crystal's structure and ground state.", "The gap of a halide in r²SCAN+rVV10 is typically 25 to 35% too narrow, by our tests."], "caution": "Some of these results are doubtful; see the notes after them.", "values": {"exfoliation_energy_meV_per_Å2": 6.4, "exfoliation_energy_meV_per_atom": 20, "exfoliation_energy_from_a_better_stacking_meV_per_Å2": 15.4, "layer_band_gap_eV": 4.93, "layer_gap_is_direct": false, "layer_least_direct_gap_eV": 5.31, "layer_valence_top_at": "k = (0.5, 0)", "layer_conduction_bottom_at": "k = (0.5, −0.5)", "layer_band_gap_hse06_eV": 6.01, "layer_ionisation_energy_eV": 8.41, "layer_electron_affinity_eV": 3.48, "layer_magnetic_order": "none", "layer_thickness_between_outermost_nuclei_Å": 2.36, "layer_strain_when_freed_percent": {"least": -0.3, "greatest": 0.1}, "layer_spacing_in_the_crystal_Å": 5.02, "shortest_contact_between_layers_Å": 2.77}, "structure": {"free_layer": {"layer_group_in_its_standard_setting": "cmmm", "cell": {"a": 5.021, "b": 5.021, "gamma": 101.88}, "columns": ["element", "x", "y", "height_Å"], "atoms": [["Ge", 0.0, 0.0, 0.0], ["Si", 0.5, 0.5, 0.0], ["F", 0.3088, 0.3088, -1.181], ["F", 0.6912, 0.6912, -1.181], ["F", 0.2811, 0.7189, 0.0], ["F", 0.7189, 0.2811, 0.0], ["F", 0.3088, 0.3088, 1.181], ["F", 0.6912, 0.6912, 1.181]], "relaxed_in": "r²SCAN+rVV10"}, "bulk_crystal": {"cell": {"a": 6.348, "b": 7.787, "c": 10.04}, "sites": [["Ge", "4a", 0, 0, 0], ["Si", "4b", 0, 0, 0.5], ["F", "8h", 0, 0.2804, 0], ["F", "16n", 0.1901, 0, 0.3825]], "relaxed_in": "r²SCAN+rVV10", "starting_structure": "a calculated one from the Alexandria database"}}, "ground_state": {"method": "r²SCAN+rVV10", "program": "dft", "energy_above_hull_meV_per_atom": 121, "magnetic_order": "none"}, "notes_on_the_results": {"notes": ["By an estimate from runs of rigid layers, the crystal would gain 9.0 meV/Å² by sliding its layers to another stacking.", "Where the edges lie is less sure than the gap, since other valleys may come close.", "In HSE06, by the DFT code, at the same positions and without spin–orbit coupling, the layer's gap is 6.01 eV, indirect by 0.38 eV. The crystal's gap in HSE06 is 5.93 eV."]}, "run_times": {"this_property": ["r²SCAN+rVV10 single point, 33 runs (8 atoms): from 7 s to 14 s (both of those: 150 k-points) on 4 vCPUs (Intel Xeon), summing to 5.7 min.", "r²SCAN+rVV10 relaxation in a fixed cell, 4 runs (8 atoms, 25 k-points, cell with vacuum, 4 steps): 10 to 13 s each on 4 vCPUs (Intel Xeon), summing to 49 s.", "r²SCAN+rVV10 single point with band energies, 3 runs (8 atoms, 25 k-points, cell with vacuum): from 13 s (bands at 25 k-points) to 20 s (bands at 36 k-points) on 4 vCPUs (Intel Xeon), summing to 48 s.", "HSE06 single point with band energies, 2 runs (8 atoms): 8 s (16 k-points, bands at 3 k-points, cell with vacuum) and 9 s (45 k-points, bands at 5 k-points) on 16 vCPUs (Intel Xeon).", "Together these used 34 vCPU-minutes."]}}